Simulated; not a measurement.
{"formula": "Cd2GeO4", "space_group": "Pnma", "property": "relaxed structure and ground state", "method": {"name": "PBEsol", "program": "VASP 6.6.1", "in_general": "The crystal is relaxed with density functional theory in VASP, a plane-wave PAW code, using PBEsol, a GGA functional, with spin. DFT starts from a learned potential's guess (PET-MAD or PET-OMat) where that lies near the starting structure, and from the starting structure too where the guess goes far. A few collinear magnetic orders are tried wherever a moment survives, and the relaxation keeps the starting symmetry unless such an order lowers it. All this is at 0 K, for perfectly ordered crystals, without zero-point energy, spin–orbit coupling, a Hubbard U or long-range dispersion forces. VASP gives the energies, forces and stresses, and our own optimiser moves the atoms and the cell, with the stress corrected for the finite cutoff."}, "values": {"volume_Å3_per_atom": 13.66, "density_g_per_cm3": 6.28, "formation_energy_eV_per_atom": -1.422, "band_gap_eV": 1.1, "least_direct_gap_eV": 1.1, "magnetic_order": "none"}, "structure": {"cell": {"a": 11.191, "b": 6.56, "c": 5.212}, "sites": [["Cd", "4a", 0, 0, 0], ["Cd", "4c", 0.2201, 0.25, 0.4895], ["Ge", "4c", 0.4021, 0.25, 0.9335], ["O", "4c", 0.0482, 0.25, 0.7106], ["O", "4c", 0.4028, 0.25, 0.2692], ["O", "8d", 0.1648, 0.5373, 0.2777]], "relaxed_in": "PBEsol", "starting_structure": "a measured one from the Crystallography Open Database", "before_relaxation": {"space_group": "Pnma", "cell": {"a": 11.12, "b": 6.57, "c": 5.19}, "sites": [["Cd", "4a", 0, 0, 0], ["Cd", "4c", 0.221, 0.25, 0.478], ["Ge", "4c", 0.4, 0.25, 0.93], ["O", "4c", 0.041, 0.25, 0.706], ["O", "4c", 0.4, 0.25, 0.254], ["O", "8d", 0.164, 0.528, 0.276]]}}, "measured": ["Measured at an unlisted temperature: a = 11.120 Å, b = 6.570 Å and c = 5.190 Å (Kristallografiya 17, 217, 1972; COD 1525661). The relaxed volume is 0.9% larger. In the measured cell, the relaxed fractional coordinates put every atom within 0.09 Å of its measured place."], "notes_on_the_results": {"notes": ["Relaxed Cd₂GeO₄: space group Pnma, 28 atoms in the primitive cell, 13.66 Å³ per atom, 6.28 g/cm³", "Neighbours: Cd1 has 6 O (2 at 2.29, 2 at 2.31 and 2 at 2.36 Å) [CdO₆ octahedron, angles 73 to 107°]. Cd2 has 6 O at 2.24 to 2.42 Å [CdO₆ octahedron, angles 70 to 112°]. Ge has 4 O (1 at 1.75, 2 at 1.78 and 1 at 1.80 Å) [GeO₄ tetrahedron, angles 101 to 117°]. O1 has 1 Ge at 1.80 Å and 3 Cd (1 at 2.24 and 2 at 2.29 Å). O2 has 1 Ge at 1.75 Å and 3 Cd (2 at 2.31 and 1 at 2.35 Å). O3 has 1 Ge at 1.78 Å and 3 Cd (1 at 2.27, 1 at 2.36 and 1 at 2.42 Å). The shortest Cd–Ge distance is 3.00 Å and Cd–Cd 3.28 Å.", "Formation energy: −1.422 eV per atom, from hcp Cd (space group P6_3/mmc), Ge (space group Fd-3m) and O₂ molecules.", "Magnetism: no moments survive from a start with parallel spins.", "Band gap (PBEsol): 1.10 eV, direct, at Γ."]}, "run_times": {"this_calculation": ["The learned potential PET-MAD, first guess at the structure, which DFT may not use (28 atoms): 11 s on 4 vCPUs (AMD EPYC).", "VASP, PBEsol single point, 2 runs (28 atoms): 2.6 min (18 k-points, spin-polarised, light settings) and 2.8 min (60 k-points) on 32 vCPUs (AMD EPYC).", "The learned potential PET-OMat, finite-difference Hessian to precondition DFT's relaxation (28 atoms): 12 s on 4 vCPUs (AMD EPYC).", "VASP, PBEsol relaxation (28 atoms, 18 k-points, 3 steps): 4.3 min on 32 vCPUs (AMD EPYC).", "VASP, PBEsol single point with band energies (28 atoms, 24 k-points, bands at 58 k-points): 3.7 min on 32 vCPUs (Intel Xeon).", "Together these used 7.2 vCPU-hours."]}}